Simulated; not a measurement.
{"formula": "Sc3Ag4Al4", "space_group": "Immm", "property": "electric field gradients and quadrupole couplings", "method": {"name": "r²SCAN", "program": "dft", "known_error": "In our tests on 74 crystals, 83 quadrupole couplings of various elements lay typically 10% from the measured ones, and within 25% four times in five, though small ones can be far off."}, "notes": ["The gradients are for atoms at rest. Vzz is the tensor's principal value of largest size. A coupling is the size of eQVzz/h, for the isotope's tabulated quadrupole moment Q (Stone, IAEA, INDC(NDS)-0833, 2021). A site's number counts its element's sites in the structure's order."], "values": {"sites": {"Sc1": {"Vzz_1e21_V_per_m2": -2.66, "asymmetry": 0.15, "isotope": "45Sc", "quadrupole_coupling_size_MHz": 14.1, "highest_NQR_line_MHz": 3.02}, "Sc2": {"Vzz_1e21_V_per_m2": -2.51, "asymmetry": 0.13, "isotope": "45Sc", "quadrupole_coupling_size_MHz": 13.3, "highest_NQR_line_MHz": 2.85}, "Ag1": {"Vzz_1e21_V_per_m2": 3.96, "asymmetry": 0.68}, "Ag2": {"Vzz_1e21_V_per_m2": 11.4, "asymmetry": 0.04}, "Al1": {"Vzz_1e21_V_per_m2": 2.76, "asymmetry": 0.32, "Vzz_axis": "along a", "isotope": "27Al", "quadrupole_coupling_size_MHz": 9.8, "highest_NQR_line_MHz": 2.88}, "Al2": {"Vzz_1e21_V_per_m2": 2.34, "asymmetry": 0.14, "Vzz_axis": "along a", "isotope": "27Al", "quadrupole_coupling_size_MHz": 8.28, "highest_NQR_line_MHz": 2.47}}}, "structure": {"cell": {"a": 3.201, "b": 4.528, "c": 27.87}, "sites": [["Sc", "2a", 0, 0, 0], ["Sc", "4j", 0.5, 0, 0.3595], ["Ag", "4i", 0, 0, 0.2658], ["Ag", "4j", 0.5, 0, 0.0923], ["Al", "4i", 0, 0, 0.4533], ["Al", "4j", 0.5, 0, 0.1849]], "relaxed_in": "r²SCAN", "starting_structure": "a calculated one from the Alexandria database"}, "ground_state": {"method": "r²SCAN", "program": "dft", "energy_above_hull_meV_per_atom": 36, "magnetic_order": "none"}, "notes_on_the_results": {"notes": ["By Löwdin's projections, Al1's p orbital along the axis of Vzz holds 0.77 electrons, and the two across it 0.97 each on average; Al2's p orbital along the axis of Vzz holds 0.79 electrons, and the two across it 0.99 each on average. These counts move charge from anions to cations, so they compare only between sites with like neighbours, and to about 0.03 electron. In our tests such counts followed large changes of a gradient, but not always those of about 10%.", "At Sc1, Sc2, Ag1 and Ag2, a coarser mesh of k-points may change the gradient by up to a quarter, or by 0.04 × 10²¹ V/m² where it is small."]}, "run_times": {"this_property": ["r²SCAN single point with electric field gradients (11 atoms, 960 k-points): 15 s on 16 vCPUs (AMD EPYC).", "r²SCAN single point with electric field gradients (11 atoms, 480 k-points): 26 s on 4 vCPUs (AMD EPYC).", "r²SCAN single point (11 atoms, 480 k-points): 41 s on 4 vCPUs (AMD EPYC).", "Together these used 8.5 vCPU-minutes."]}}